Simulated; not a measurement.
{"subject": "A step of wet etching: the Si–H bond of Si(OSiH₃)₂(SiH₃)–H, attacked in water by H₂O₂ with F⁻, as an oxidant, with 3 further water molecules", "context": "The cluster is a free molecule that stands for one site of silicon's native oxide, with no lattice to hold it. The etchant is met in buffered HF with H₂O₂. Clusters and etchants are crossed systematically, so this needn't be a workable etch, and one step's rate isn't a film's etch rate.", "cluster_smiles": "[SiH3]O[Si:1]([SiH3])(O[SiH3])[H:2]", "etchant_smiles": "[OH:3][OH:4].[F-]", "numbered_atoms": "1 is the centre, 2 leaves it, and 3 or an atom like it attacks, and parts from 4. Protons on N, O, S and halogens are free to move, so the names are of the starting forms.", "total_charge": -1, "method": {"search": "A learned potential (OrbMol-v2), with a correction for the solvent that we fitted to DFT, searched at random for the complexes, intermediates and saddles, with protons passing directly or by way of the other molecules. It kept only paths on which the named etchant breaks the named bond, though a water may bind the centre too, and which leave the cluster's other bonds whole. So an attack by another of the molecules, on another bond or on a capping group may be faster. Most of that search ran on a quicker network that we taught to copy the potential, which then refined the lowest. All structures are closed shells, so no path by way of radicals, or of the solid's own electrons and holes, was searched.", "structures_and_vibrations": "B3LYP-D4 in PySCF, in a C-PCM continuum of water with SMD's radii (but at least 2 Å for metals), then converged the lowest candidates, followed each saddle downhill to both its ends by relaxations in short steps, and gave the vibrations, by differences of its forces. Its basis is def2-SVP on H to F, and def2-TZVP on heavier atoms without the main groups' f functions, with diffuse functions on N, chalcogens and halogens. Every structure, vibration and energy here is from DFT or beyond. ", "energies": "Final energies are single points by PySCF, in the def2-TZVPD basis with density fitting, in SMD's continuum of water at 25 °C, with SMD18's radii for Br and I and at least 2 Å for each metal. Elements past Kr have def2's scalar-relativistic core potentials, and there is no other relativity, no spin–orbit coupling and no counterpoise correction. The second continuum is C-PCM, with 1.2 times the van der Waals radii (1.32 Å for H, and at least 2.4 Å for metals) and no surface tensions. The values in a vacuum are on the same structures. There most ions with two or more negative charges don't bind their last electrons, which only the basis holds in. CCSD(T) is a composite estimate of its basis limit in a vacuum, with ωB97M-V's solvation energy added: Hartree–Fock in quadruple zeta, MP2's correlation extrapolated from triple and quadruple zeta (both by PySCF), and Psi4's DLPNO-CCSD(T) less its local MP2 in triple zeta, with its normal cut-offs, but for a tight one on pairs and looser ones on triples. The bases are jun-cc-pV(n+d)Z for H, B to F and Al to Cl, cc-pwCVnZ for the d block, and aug-cc-pwCVnZ less its highest diffuse shell for the heavier p block, with core potentials from Cu on. The d block's outer cores and the heavier p block's d shells are correlated, and other cores are frozen. On 14 small reactions of ours, the local approximation was 0.014 eV (0.6% of their mean size) from canonical CCSD(T) on average, and at most 0.04 eV (3%), and bound every complex a little too weakly.", "charges_and_bond_orders": "Charges, Wiberg's bond orders (both in intrinsic atomic orbitals) and frontier levels are ωB97M-V's in SMD. Atoms are numbered by their lines in that point's own structure, and angles are in degrees.", "free_energies": "A free energy adds to each method's energy the zero-point and thermal terms of a rigid rotor and harmonic oscillator, with Grimme's free-rotor entropy for soft modes, at 1 mol/L. Each state is the lowest arrangement that was found for it, with no symmetry number or entropy of conformers, so values are for one bond. Changes of conformer and of hydrogen bonds, the moves of protons away from an intermediate's centre or within the reactants' and products' complexes, and a metal's uptake of water are all taken to be fast.", "barriers_and_rates": "The barrier is the largest rise in free energy along the path, from the separate reactants, their complex, or any intermediate that is reached before that rise's top. B3LYP-D4, with estimated thermal terms, judges which minima off the path are so reached. But where such a minimum seemed deep enough to raise the barrier, and its way in lay within about 30 kJ/mol of that top, ωB97M-V at 25 °C settles it for all methods. Every method's barrier is along the path that is lowest by ωB97M-V, which needn't be its own lowest. Rates are Eyring's, with no tunnelling or recrossing. The continuum is that of pure water at 25 °C at every temperature, which is a rough stand-in for a hot or concentrated bath, and its own entropy is counted in the energy. Bringing molecules together costs a gas's entropy here, so a barrier from the separate reactants probably grows too fast with temperature, by roughly 15 kJ/mol in 100 K, and these rates give no reliable activation energy."}, "known_errors": "These calculations missed their check against measurements, in every method. On 31 measured rates of molecules in water, ωB97M-V's barriers are 13 kJ/mol (17%) off on average, which is over a hundredfold in rate. It orders 49 of 53 clearly different pairs of molecules' rates rightly, but its differences are about as far off as the measured ones are large. Against 19 etch rates of Si, Ge and their compounds, each taken as one site's barrier, it's 27 kJ/mol (30%) off, and orders only 16 of 21 clear pairs rightly, so it doesn't predict selectivities. Its 22 activation energies are 30 kJ/mol (51%) too low on average. No molecule tested an oxidation, fluoride's attack on Si, or any bond of Si or Ge but Si–O, and nothing tested HfO₂, ZrO₂, a low-k film or any III–V compound but AlN. For Si–Si and Si–H bonds, ωB97M-V's barriers are 4 kJ/mol (5%) off on average against five etch rates of silicon, in baths with no oxidant. In our oxidations by peroxides, ωB97M-V is on average 14 kJ/mol (about 12% of the barrier) above CCSD(T) at 100 highest saddles whose O–O is over 1.7 Å, by up to 49, but on average level with it at 292 shorter ones. So a barrier with a long O–O is probably too high, and its choice between two mechanisms with unlike O–O lengths is unreliable. The products' complex is the lowest oxidised form that was found, which may lie further steps beyond the last saddle. In our own tests, three new searches in place of the one, with an earlier and less thorough way of following them up, moved 102 barriers by 4 kJ/mol (6%) on average, 13 of them by over 10, and by at most 26. Converging and vibrating the structures again in a triple-zeta basis on every atom moved 21 smaller cases' barriers by 1.2 kJ/mol (1.4%) on average, and by at most 4. The forces leave out the grid's response. Adding it, on a finer grid, moved 34 structures' free energies by 0.3 kJ/mol on average (0.4% of a typical barrier), and by at most 3.", "separate_reactants": {"about": "The zero of every level is the cluster alone at 1 mol/L, and the etchant together with its waters at 1 mol/L, each in the continuum. That leaves out the coming together of F⁻ and H₂O₂ from a dilute bath, whose free energy is −6 kJ/mol by ωB97M-V at 1 mol/L, from three waters round each. The etchant's waters are arranged as in a further search, for forms with fewer hydrogen bonds, whose softer vibrations lower the free energy. ", "cluster": {"centre": "Si3", "centre's_charge": 1.24, "centre's_neighbours": [{"atoms": "Si3–H10", "group": "H, which leaves", "length_ang": 1.479, "bond_order": 0.88, "charge": -0.18}, {"atoms": "Si3–O2", "group": "O(Si)", "length_ang": 1.641, "bond_order": 0.73, "charge": -1.01, "hydrogen_bonds_accepted": 0, "angle_from_the_leaving_atom": 107}, {"atoms": "Si3–Si4", "group": "SiH₃", "length_ang": 2.351, "bond_order": 0.93, "charge": 0.31, "angle_from_the_leaving_atom": 114}, {"atoms": "Si3–O5", "group": "O(Si)", "length_ang": 1.641, "bond_order": 0.73, "charge": -1.01, "hydrogen_bonds_accepted": 0, "angle_from_the_leaving_atom": 107}], "highest_filled_eV": -9.711, "lowest_empty_eV": 0.897}, "etchant_with_its_waters": {"molecules": "H₂O₂ + F⁻ + 3 H₂O", "highest_filled_eV": -10.671, "imaginary_modes_counted_as_real_per_cm": ["10i"]}}, "mechanism": "oxidation in several steps", "lowest_path_found": [{"point": "the reactants' complex", "molecules": "Si₄H₁₀O₂ + H₂O₂ + F⁻ + 3 H₂O", "free_energy_at_25_C_kJ_per_mol": {"ωB97M-V": 50.7, "PBE0-D3(BJ)": 48.5, "r²SCAN-D4": 44.1, "LC-ωPBE-D3(BJ)": 55.2, "ωB97M-V in C-PCM": 50.2}, "energy_without_thermal_terms_by_ωB97M-V_kJ_per_mol": -38.0, "centre": "Si3", "centre's_charge": 1.21, "centre's_neighbours": [{"atoms": "Si3–H7", "group": "H, which leaves", "length_ang": 1.484, "bond_order": 0.87, "charge": -0.18}, {"atoms": "Si3–O2", "group": "O(Si)", "length_ang": 1.646, "bond_order": 0.72, "charge": -1.0, "hydrogen_bonds_accepted": 1, "angle_from_the_leaving_atom": 108}, {"atoms": "Si3–Si4", "group": "SiH₃", "length_ang": 2.346, "bond_order": 0.94, "charge": 0.34, "angle_from_the_leaving_atom": 114}, {"atoms": "Si3–O5", "group": "O(Si)", "length_ang": 1.65, "bond_order": 0.72, "charge": -1.0, "hydrogen_bonds_accepted": 1, "angle_from_the_leaving_atom": 108}]}, {"point": "saddle 1", "what": "Between the two ends of its descents, Si3–O9 forms and H24 moves from O9 to F10.", "unstable_mode_per_cm": "92i", "that_mode_mostly_changes": ["Si3–O9", "F10–H24", "O9–H24"], "free_energy_at_25_C_kJ_per_mol": {"ωB97M-V": 65.0, "PBE0-D3(BJ)": 67.6, "r²SCAN-D4": 56.2, "LC-ωPBE-D3(BJ)": 72.1}, "energy_without_thermal_terms_by_ωB97M-V_kJ_per_mol": -14.1, "centre": "Si3", "centre's_charge": 1.19, "centre's_neighbours": [{"atoms": "Si3–H7", "group": "H, which leaves", "length_ang": 1.478, "bond_order": 0.86, "charge": -0.19}, {"atoms": "Si3–O2", "group": "O(Si)", "length_ang": 1.681, "bond_order": 0.68, "charge": -0.99, "hydrogen_bonds_accepted": 1, "angle_from_the_leaving_atom": 114}, {"atoms": "Si3–Si4", "group": "SiH₃", "length_ang": 2.35, "bond_order": 0.91, "charge": 0.32, "angle_from_the_leaving_atom": 127}, {"atoms": "Si3–O5", "group": "O(Si)", "length_ang": 1.712, "bond_order": 0.59, "charge": -1.02, "hydrogen_bonds_accepted": 0, "angle_from_the_leaving_atom": 99}, {"atoms": "Si3–O9", "group": "OH(O)", "length_ang": 2.168, "bond_order": 0.26, "charge": -0.42, "hydrogen_bonds_accepted": 1, "angle_from_the_leaving_atom": 80}], "other_changing_bonds": [{"atoms": "O9–H24", "length_ang": 1.139, "bond_order": 0.49}, {"atoms": "F10–H24", "length_ang": 1.215, "bond_order": 0.34}]}, {"point": "intermediate 1", "what": "an adduct", "molecules": "Si₄H₁₁O₄⁻ + HF + 3 H₂O", "free_energy_at_25_C_kJ_per_mol": {"ωB97M-V": 59.0, "PBE0-D3(BJ)": 59.2, "r²SCAN-D4": 49.6, "LC-ωPBE-D3(BJ)": 67.2, "ωB97M-V in C-PCM": 46.9}, "energy_without_thermal_terms_by_ωB97M-V_kJ_per_mol": -22.4, "centre": "Si3", "centre's_charge": 1.22, "centre's_neighbours": [{"atoms": "Si3–H7", "group": "H, which leaves", "length_ang": 1.484, "bond_order": 0.85, "charge": -0.21}, {"atoms": "Si3–O2", "group": "O(Si)", "length_ang": 1.686, "bond_order": 0.66, "charge": -1.0, "hydrogen_bonds_accepted": 0, "angle_from_the_leaving_atom": 115}, {"atoms": "Si3–Si4", "group": "SiH₃", "length_ang": 2.371, "bond_order": 0.86, "charge": 0.27, "angle_from_the_leaving_atom": 129}, {"atoms": "Si3–O5", "group": "O(Si)", "length_ang": 1.791, "bond_order": 0.49, "charge": -1.02, "hydrogen_bonds_accepted": 1, "angle_from_the_leaving_atom": 91}, {"atoms": "Si3–O8", "group": "O(O)", "length_ang": 1.854, "bond_order": 0.47, "charge": -0.54, "hydrogen_bonds_accepted": 1, "angle_from_the_leaving_atom": 90}]}, {"point": "saddle 2", "what": "Between the two ends of its descents, H7–O8 forms, Si3–H7 breaks, O8–O9 breaks and H24 moves from F10 to O9.", "unstable_mode_per_cm": "656i", "that_mode_mostly_changes": ["H7–O8", "O9–H24", "F10–H24", "O8–O9"], "free_energy_at_25_C_kJ_per_mol": {"ωB97M-V": 106.1, "PBE0-D3(BJ)": 90.9, "r²SCAN-D4": 52.6, "LC-ωPBE-D3(BJ)": 128.3, "ωB97M-V in C-PCM": 95.4}, "energy_without_thermal_terms_by_ωB97M-V_kJ_per_mol": 28.1, "centre": "Si3", "centre's_charge": 1.3, "centre's_neighbours": [{"atoms": "Si3–H7", "group": "H, which leaves", "length_ang": 1.59, "bond_order": 0.57, "charge": -0.21}, {"atoms": "Si3–O2", "group": "O(Si)", "length_ang": 1.69, "bond_order": 0.64, "charge": -1.01, "hydrogen_bonds_accepted": 1, "angle_from_the_leaving_atom": 93}, {"atoms": "Si3–Si4", "group": "SiH₃", "length_ang": 2.363, "bond_order": 0.87, "charge": 0.27, "angle_from_the_leaving_atom": 90}, {"atoms": "Si3–O5", "group": "O(Si)", "length_ang": 1.703, "bond_order": 0.58, "charge": -1.03, "hydrogen_bonds_accepted": 0, "angle_from_the_leaving_atom": 164}, {"atoms": "Si3–O8", "group": "O(O)", "length_ang": 1.714, "bond_order": 0.65, "charge": -0.55, "hydrogen_bonds_accepted": 0, "angle_from_the_leaving_atom": 66}], "other_changing_bonds": [{"atoms": "H7–O8", "length_ang": 1.799, "bond_order": 0.16}, {"atoms": "O8–O9", "length_ang": 1.643, "bond_order": 0.77}, {"atoms": "O9–H24", "length_ang": 1.252, "bond_order": 0.38}, {"atoms": "F10–H24", "length_ang": 1.104, "bond_order": 0.45}]}, {"point": "the products' complex", "molecules": "Si₄H₁₀O₃ + F⁻ + 4 H₂O", "free_energy_at_25_C_kJ_per_mol": {"ωB97M-V": -418.7, "PBE0-D3(BJ)": -415.9, "r²SCAN-D4": -424.0, "LC-ωPBE-D3(BJ)": -414.0, "ωB97M-V in C-PCM": -422.8}, "energy_without_thermal_terms_by_ωB97M-V_kJ_per_mol": -507.8, "centre": "Si3", "centre's_charge": 1.52, "centre's_neighbours": [{"atoms": "Si3–H7", "group": "H(O), which leaves", "length_ang": 3.027, "bond_order": 0, "charge": 0.38}, {"atoms": "Si3–O2", "group": "O(Si)", "length_ang": 1.636, "bond_order": 0.73, "charge": -1.01, "hydrogen_bonds_accepted": 0}, {"atoms": "Si3–Si4", "group": "SiH₃", "length_ang": 2.334, "bond_order": 0.9, "charge": 0.32}, {"atoms": "Si3–O5", "group": "O(Si)", "length_ang": 1.652, "bond_order": 0.69, "charge": -1.01, "hydrogen_bonds_accepted": 1}, {"atoms": "Si3–O8", "group": "OH", "length_ang": 1.629, "bond_order": 0.79, "charge": -0.92, "hydrogen_bonds_accepted": 0}]}], "barrier": {"at_25_C_kJ_per_mol": {"ωB97M-V": 106.1, "PBE0-D3(BJ)": 90.9, "r²SCAN-D4": 56.2, "LC-ωPBE-D3(BJ)": 128.3, "ωB97M-V in C-PCM": 95.4}, "range_over_the_methods_kJ_per_mol": 72.1, "that_range_as_percent_of_ωB97M-V's_barrier": 68, "by_ωB97M-V_it_runs": "from the separate reactants to saddle 2", "its_parts_by_ωB97M-V_kJ_per_mol": {"energy_in_a_vacuum": -45.8, "the_continuum": 73.9, "zero_point_energy": 3.7, "thermal_enthalpy": -9.1, "minus_T_times_entropy": 83.4}, "the_same_rise_by_the_structures'_B3LYP-D4_kJ_per_mol": 97.2}, "rates": [{"celsius": 25, "barrier_by_ωB97M-V_kJ_per_mol": 106.1, "log10_of_the_rate_per_second_with_1_mol_per_L_of_etchant_with_its_parts_together": {"ωB97M-V": -5.8, "PBE0-D3(BJ)": -3.1, "r²SCAN-D4": 3.0, "LC-ωPBE-D3(BJ)": -9.7, "ωB97M-V in C-PCM": -3.9}}, {"celsius": 80, "barrier_by_ωB97M-V_kJ_per_mol": 120.3, "log10_of_the_rate_per_second_with_1_mol_per_L_of_etchant_with_its_parts_together": {"ωB97M-V": -4.9, "PBE0-D3(BJ)": -2.7, "r²SCAN-D4": 2.6, "LC-ωPBE-D3(BJ)": -8.2, "ωB97M-V in C-PCM": -3.3}}], "net_reaction": {"about": "That bond's reaction with the neutral reagent, between separate molecules in the continuum with no explicit water, each at 1 mol/L but for water, which is pure. The path's own products may differ from these, as by taking up water. Against eight measured equilibria, ωB97M-V's net reactions are 28 kJ/mol (109%) too favourable for the four in which HF replaces a borate's OH, and 6 (47%) off on average for the rest.", "smiles": "OO + [SiH3]O[SiH]([SiH3])O[SiH3] >> O + O[Si]([SiH3])(O[SiH3])O[SiH3]", "free_energy_at_25_C_kJ_per_mol": {"ωB97M-V": -449.2, "PBE0-D3(BJ)": -441.9, "r²SCAN-D4": -446.8, "LC-ωPBE-D3(BJ)": -449.0, "CCSD(T)": -460.5, "ωB97M-V in C-PCM": -446.5}, "energy_without_thermal_terms_by_ωB97M-V_kJ_per_mol": -468.3}, "starts_in_the_search": 7784, "series": ["Si–H, with SiH₃ or OSiH₃ on the centre, in which what changes is the number of OSiH₃ groups on the centre", "Si(OSiH₃)₂(SiH₃)–H with each etchant"], "structures_ang": {"the separate cluster": ["Si -0.130 -2.521 0.706", "O -0.187 -1.541 -0.617", "Si -0.222 -0.019 -1.230", "Si -2.047 1.151 -0.322", "O 1.175 0.759 -0.861", "Si 2.127 1.476 0.278", "H 1.213 -2.439 1.330", "H -1.158 -2.097 1.688", "H -0.397 -3.907 0.261", "H -0.267 -0.149 -2.703", "H -3.322 0.463 -0.657", "H -2.097 2.537 -0.858", "H -1.918 1.218 1.158", "H 3.106 2.340 -0.419", "H 1.288 2.294 1.187", "H 2.836 0.436 1.060"], "the reactants' complex": ["Si -1.143 0.909 -2.278", "O -0.297 -0.292 -1.508", "Si -0.364 -1.842 -0.956", "Si -2.446 -2.330 0.008", "O 0.796 -1.983 0.209", "Si 2.316 -2.611 0.441", "H -0.001 -2.748 -2.074", "O -1.884 1.323 1.011", "O -1.863 2.592 1.702", "F 2.006 1.903 1.385", "O 0.337 3.704 0.660", "O 0.252 0.161 2.125", "O 2.438 0.794 -0.952", "H -2.586 0.787 -1.976", "H -0.933 0.766 -3.739", "H -0.612 2.212 -1.829", "H -3.549 -1.943 -0.909", "H -2.600 -1.605 1.295", "H -2.524 -3.792 0.263", "H 3.048 -1.700 1.347", "H 3.009 -2.725 -0.863", "H 2.192 -3.950 1.063", "H -1.123 0.831 1.439", "H -1.081 3.058 1.282", "H 0.300 3.665 -0.307", "H 1.024 3.019 0.924", "H 0.962 0.821 1.870", "H 0.445 -0.627 1.586", "H 2.302 1.212 -0.061", "H 1.578 0.392 -1.157"], "saddle 1": ["Si 2.486 1.780 -0.407", "O 1.037 1.200 0.163", "Si 0.042 0.048 -0.550", "Si 0.294 -2.130 0.294", "O 1.005 -0.248 -1.935", "Si 0.947 -0.250 -3.568", "H -1.150 0.610 -1.218", "O -1.892 1.587 1.249", "O -1.258 0.287 1.168", "F -3.076 -1.166 0.818", "O -3.145 -1.997 -1.708", "O -0.280 0.004 3.774", "O 0.318 2.491 2.584", "H 2.930 2.788 0.584", "H 3.502 0.705 -0.496", "H 2.329 2.434 -1.727", "H 1.757 -2.410 0.353", "H -0.272 -2.406 1.639", "H -0.305 -3.102 -0.663", "H -0.185 0.579 -4.058", "H 0.776 -1.635 -4.079", "H 2.217 0.300 -4.103", "H -1.223 2.082 1.789", "H -2.147 -0.410 1.020", "H -3.113 -1.700 -0.765", "H -2.369 -2.567 -1.810", "H 0.435 -0.651 3.788", "H -0.647 -0.046 2.862", "H 0.718 2.085 1.787", "H 0.269 1.740 3.213"], "intermediate 1": ["Si -0.981 -1.728 -3.019", "O -1.339 -0.664 -1.827", "Si -0.627 -0.190 -0.375", "Si 1.691 0.306 -0.454", "O -0.946 1.548 -0.669", "Si -1.376 2.342 -2.035", "H -1.543 -0.194 0.792", "O -0.076 -1.902 0.072", "O -1.201 -2.792 0.384", "F 3.352 -2.127 2.655", "O 0.426 0.798 3.430", "O -0.720 2.686 1.778", "O 0.966 -1.729 2.570", "H -1.195 -3.132 -2.574", "H -1.876 -1.451 -4.167", "H 0.433 -1.585 -3.453", "H 2.055 1.297 0.599", "H 1.972 0.968 -1.762", "H 2.661 -0.818 -0.332", "H -2.783 2.068 -2.430", "H -0.499 1.998 -3.185", "H -1.247 3.800 -1.775", "H 2.353 -1.946 2.605", "H -1.233 -3.364 -0.403", "H 0.027 1.457 2.807", "H 1.269 1.193 3.698", "H -0.807 2.342 0.853", "H -0.112 3.438 1.709", "H 0.610 -1.817 1.646", "H 0.748 -0.805 2.862"], "saddle 2": ["Si -1.395 -2.639 -0.001", "O -0.570 -1.503 0.874", "Si -0.760 0.175 0.908", "Si -2.629 0.912 2.152", "O -1.423 0.298 -0.656", "Si -2.116 1.349 -1.692", "H 0.150 0.337 2.202", "O 0.672 1.082 0.650", "O 0.973 1.703 -0.841", "F 3.202 2.332 -0.409", "O 2.227 -1.889 0.077", "O 3.993 0.079 0.888", "O 1.394 -0.575 -2.175", "H -0.962 -2.654 -1.419", "H -1.088 -3.957 0.604", "H -2.857 -2.399 0.068", "H -2.804 0.071 3.373", "H -3.941 0.926 1.438", "H -2.397 2.305 2.639", "H -2.212 2.711 -1.103", "H -1.345 1.425 -2.958", "H -3.491 0.886 -2.016", "H 3.735 0.921 0.447", "H 2.153 2.065 -0.627", "H 1.713 -1.132 -1.419", "H 2.833 -1.193 0.431", "H 1.387 -1.774 0.561", "H 3.929 0.267 1.837", "H 0.562 -0.986 -2.453", "H 1.068 0.860 -1.379"], "the products' complex": ["Si 1.452 -2.436 2.180", "O 0.038 -1.625 1.926", "Si -0.675 -0.317 1.249", "Si -2.313 0.540 2.674", "O -1.407 -0.819 -0.144", "Si -1.683 -2.236 -0.960", "H 1.851 0.243 -0.322", "O 0.506 0.749 0.903", "O 0.599 -0.165 -3.163", "F 0.076 2.838 -0.379", "O -1.440 1.472 -2.045", "O 2.362 2.941 -1.623", "O 2.474 0.209 -1.077", "H 2.020 -2.880 0.884", "H 2.423 -1.555 2.871", "H 1.149 -3.612 3.025", "H -1.713 0.960 3.967", "H -2.966 1.720 2.048", "H -3.352 -0.489 2.944", "H -2.322 -1.886 -2.247", "H -0.407 -2.949 -1.196", "H -2.589 -3.099 -0.165", "H 0.307 1.628 0.413", "H -0.123 0.422 -2.847", "H -1.699 0.749 -1.447", "H -0.887 2.060 -1.465", "H 2.960 3.506 -1.113", "H 1.490 2.976 -1.138", "H 1.274 -0.106 -2.452", "H 2.594 1.161 -1.299"]}, "run_times": ["search by a learned potential (OrbMol-v2) plus a model of solvation (30 atoms): 682 s on 32 vCPUs (Intel Xeon).", "convergence of saddles, with the descents to their ends, by B3LYP-D4 in C-PCM water, in PySCF, 3 runs (30 atoms): 1,041 to 1,716 s each on 16 vCPUs (AMD EPYC, Intel Xeon).", "relaxation of the lowest candidates by B3LYP-D4 in C-PCM water, in PySCF, 4 runs (30 atoms): 149 to 620 s each on 16 vCPUs (AMD EPYC, Intel Xeon).", "vibrations by B3LYP-D4 in C-PCM water, in PySCF, 6 runs (30 atoms): 638 to 1,130 s each on 32 vCPUs (AMD EPYC, Intel Xeon).", "def2-TZVPD single points in PySCF, in four functionals in SMD water, and in ωB97M-V also in C-PCM and a vacuum, 7 runs (30 atoms): 619 to 943 s each on 8 vCPUs (AMD EPYC, Intel Xeon).", "search by a learned potential (OrbMol-v2) plus a model of solvation, 3 runs (14 to 17 atoms): 148 to 355 s each on 16 vCPUs (AMD EPYC).", "relaxation of the lowest candidates by B3LYP-D4 in C-PCM water, in PySCF, 4 runs (3 to 16 atoms): 17 to 212 s each on 4 vCPUs (AMD EPYC).", "vibrations by B3LYP-D4 in C-PCM water, in PySCF, 2 runs (16 to 17 atoms): 169 to 204 s each on 16 vCPUs (AMD EPYC).", "vibrations by B3LYP-D4 in C-PCM water, in PySCF, 3 runs (3 to 14 atoms): 7 to 247 s each on 4 vCPUs (AMD EPYC).", "search by a learned potential (OrbMol-v2) plus a model of solvation, 2 runs (3 to 4 atoms): 10 to 60 s each on 4 vCPUs (AMD EPYC).", "relaxation of the lowest candidates by B3LYP-D4 in C-PCM water, in PySCF (17 atoms): 199 s on 8 vCPUs (AMD EPYC).", "def2-TZVPD single points in PySCF, in four functionals in SMD water, and in ωB97M-V also in C-PCM and a vacuum, 5 runs (3 to 17 atoms): 18 to 329 s each on 4 vCPUs (AMD EPYC)."]}